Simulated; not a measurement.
{"material": "amorphous Al₄₆La₃₀Hf₂₄ oxynitride with 30% N", "family": "amorphous high-κ oxides", "design": {"base": "Al", "second": "Hf", "second_percent": 24, "third": "La", "third_percent": 30, "fourth": null, "fourth_percent": 0, "nitrogen": 30}, "nominal_atomic_percent": {"Al": 19.1, "Hf": 9.96, "La": 12.45, "N": 17.55, "O": 40.94}, "method": "One cell of this glass, which learned potentials quenched from the melt and DFT then relaxed. One cell's values scatter about the glass's. Springs kept the hot anions from pairing. So fast a quench leaves more disorder than a real glass has, and the composition may really crystallise or unmix. VASP then calculated the cells in r²SCAN+rVV10 at one k-point, without spin. A cell counts as relaxed if no force is over 0.15 eV/Å. A learned potential proposes how the ions follow a strain or a field, and directions in which it slides are pinned. That can leave one cell's modulus a fifth too high. The moduli are Voigt's averages, an upper bound. Neighbours are counted within 1.32 times the cation's usual distance to its three nearest anions, and their means are over the cations. The mean bond length averages each kind of bond's median. The formation energy is from the elements' crystals and molecules, whose runs had their own cutoff and k-meshes, with no correction. The electrons' responses are plain r²SCAN's. The spectrum is of independent electrons on a finer mesh, with the empty bands raised by HSE06's shift. Tauc's line is fitted where α is 30,000 to 200,000 per cm, and no gap is given where it ends well below the cells' lowest transitions. The index is at 633 nm, from ε∞ in a finite field, with that spectrum's dispersion.", "check_against_measurements": {"summary": "Against measurements on dense films and bulk glasses of oxides and oxynitrides, this method's mean error, and its root-mean-square error in a change, were: density 1% low and 5% (45 cases); Young's modulus 18% low and 21% (29 cases); index 1% high and 3% (34 cases); dielectric constant κ 3% low and 37% (76 cases); Tauc gap 13% low and 23% (31 cases, and 1 with no value). Over amorphous materials of all sorts, they were 1% high and 2% for 50 bond lengths, and 1% high and 13% for 53 coordination numbers. No formation energy or thermal conductivity was compared.", "properties": {"density": {"bar": "met", "least_change_taken_as_resolved": "12%"}, "Young's modulus": {"bar": "missed, with an error in a change of 21% (23% among films), against a bar of 11% and 64% for predicting no change", "least_change_taken_as_resolved": "26%"}, "refractive index": {"bar": "missed, with an error in a change of 4.1% among films, against a bar of 3.5% and 19% for predicting no change", "least_change_taken_as_resolved": "7%"}, "dielectric constant κ": {"bar": "missed, with an error in a change of 37% (45% among films), against a bar of 15% and 90% for predicting no change", "least_change_taken_as_resolved": "57%"}, "Tauc gap": {"bar": "missed, with an error in a change of 23%, against a bar of 9% and 39% for predicting no change", "least_change_taken_as_resolved": "26%"}, "mean bond length": {"bar": "missed, with an error in a change of 2.7% among films, against a bar of 2% and 22% for predicting no change", "least_change_taken_as_resolved": "4%"}, "mean coordination number": {"bar": "missed, with an error in a change of 13% (15% among films), against a bar of 10% and 69% for predicting no change", "least_change_taken_as_resolved": "17%"}}}, "known_limit": "In the comparison with measurements, five of nine films with much La or Zr had a calculated κ of 1.6 to 1.8 times the measured one, though two of LaLuO₃ had a third too little. So a rise in κ that comes from adding either may not be real.", "atoms_in_the_cell": {"Al": 19, "Hf": 10, "La": 12, "N": 17, "O": 41}, "density_g_per_cm3": 5.975, "youngs_modulus_gpa": 116.372, "mean_coordination": 5.244, "mean_bond_length_angstrom": 2.157, "formation_energy_ev_per_atom": -2.869, "static_dielectric_constant": 19.237, "refractive_index": 2.089, "tauc_gap_ev": 3.754, "bulk_modulus_gpa": 98.171, "shear_modulus_gpa": 44.675, "electronic_dielectric_constant": 4.188, "hse06_gap_between_levels_at_gamma_ev": 3.653, "failures": [], "structure_from_the_learned_potential": {"cubic_cell_side_angstrom": 11.057, "positions_angstrom": {"Al": [[5.125, 0.888, 9.736], [0.279, 8.862, 5.171], [1.148, 3.653, 6.578], [6.199, 0.298, 4.075], [0.829, 0.628, 6.004], [3.008, 7.813, 5.742], [4.49, 3.332, 8.42], [2.935, 2.254, 0.052], [4.14, 1.592, 5.615], [1.878, 4.256, 9.382], [4.477, 0.225, 2.01], [7.507, 5.152, 4.019], [7.073, 1.328, 1.138], [9.114, 5.135, 2.01], [5.636, 9.543, 0.019], [1.382, 7.495, 10.595], [1.629, 1.169, 8.816], [3.01, 10.424, 4.288], [10.971, 7.921, 2.227]], "Hf": [[10.745, 9.196, 8.065], [1.839, 2.298, 3.351], [9.948, 2.946, 7.993], [9.153, 6.149, 9.901], [3.193, 9.714, 8.693], [9.504, 6.206, 6.65], [6.851, 6.897, 0.729], [7.426, 3.534, 9.967], [1.375, 6.533, 7.707], [10.338, 2.652, 0.255]], "La": [[6.297, 7.212, 7.036], [5.097, 3.72, 2.266], [4.425, 6.144, 9.838], [9.491, 1.764, 3.559], [6.795, 3.328, 6.552], [3.829, 7.613, 2.674], [1.689, 10.239, 0.891], [8.134, 10.888, 6.717], [1.432, 5.135, 1.587], [7.948, 8.391, 3.847], [3.718, 4.825, 5.299], [8.793, 9.882, 0.003]], "N": [[3.057, 8.009, 7.593], [6.0, 2.343, 8.903], [9.464, 4.469, 0.274], [7.865, 6.155, 5.472], [10.803, 4.716, 7.149], [0.216, 2.797, 2.095], [7.129, 5.537, 10.25], [11.046, 7.586, 9.378], [0.784, 1.948, 7.328], [2.099, 8.913, 4.568], [2.009, 5.917, 10.021], [3.426, 3.48, 9.894], [10.711, 10.308, 6.2], [5.943, 1.2, 2.538], [1.574, 7.672, 1.429], [10.95, 7.661, 6.581], [7.57, 6.163, 2.507]], "O": [[2.608, 8.802, 10.297], [2.282, 4.55, 7.646], [8.49, 6.981, 8.14], [2.864, 3.029, 1.625], [8.343, 4.225, 8.166], [1.208, 10.461, 8.68], [6.721, 2.985, 0.691], [5.797, 7.976, 10.26], [5.039, 10.177, 9.38], [2.758, 0.437, 5.699], [4.74, 10.277, 3.882], [2.735, 0.346, 2.741], [4.291, 9.683, 1.221], [4.574, 7.229, 5.115], [3.375, 0.828, 8.709], [10.494, 6.197, 2.293], [2.057, 6.321, 5.784], [7.901, 10.883, 4.206], [8.883, 2.108, 6.432], [10.3, 8.447, 3.798], [1.425, 1.326, 10.639], [10.608, 9.497, 1.351], [7.226, 8.938, 6.007], [0.347, 3.417, 9.644], [0.532, 1.087, 4.316], [8.806, 7.517, 0.151], [5.856, 1.071, 5.643], [8.745, 3.988, 3.394], [8.878, 1.242, 1.247], [4.169, 1.039, 0.3], [3.821, 2.487, 4.114], [9.067, 2.118, 9.664], [3.197, 5.4, 3.049], [1.55, 3.589, 4.896], [4.93, 6.177, 1.106], [6.909, 8.937, 1.366], [4.169, 2.86, 6.755], [9.072, 10.002, 8.71], [6.043, 4.243, 4.41], [6.608, 0.123, 10.94], [5.205, 4.972, 7.814]]}}, "structure_relaxed_by_dft": {"cubic_cell_side_angstrom": 11.053, "positions_angstrom": {"Al": [[5.113, 0.912, 9.722], [0.268, 8.81, 5.179], [1.17, 3.626, 6.573], [6.208, 0.281, 4.073], [0.826, 0.608, 6.004], [3.038, 7.821, 5.754], [4.482, 3.351, 8.403], [2.931, 2.247, 0.052], [4.156, 1.581, 5.603], [1.9, 4.239, 9.364], [4.472, 0.229, 2.023], [7.485, 5.149, 4.022], [7.081, 1.325, 1.133], [9.085, 5.14, 2.002], [5.618, 9.558, 0.025], [1.376, 7.481, 10.584], [1.633, 1.139, 8.807], [2.996, 10.413, 4.285], [10.966, 7.906, 2.212]], "Hf": [[10.736, 9.176, 8.069], [1.843, 2.281, 3.36], [9.977, 2.972, 8.008], [9.14, 6.191, 9.917], [3.209, 9.7, 8.678], [9.451, 6.153, 6.706], [6.808, 6.905, 0.739], [7.439, 3.566, 9.972], [1.351, 6.472, 7.688], [10.324, 2.65, 0.263]], "La": [[6.262, 7.261, 7.062], [5.089, 3.693, 2.254], [4.406, 6.181, 9.802], [9.478, 1.77, 3.561], [6.801, 3.338, 6.559], [3.83, 7.61, 2.683], [1.696, 10.223, 0.873], [8.171, 10.899, 6.695], [1.438, 5.126, 1.601], [7.932, 8.386, 3.847], [3.731, 4.822, 5.308], [8.778, 9.872, 11.048]], "N": [[3.146, 7.996, 7.594], [6.011, 2.377, 8.9], [9.416, 4.471, 0.261], [7.834, 6.129, 5.5], [10.868, 4.736, 7.17], [0.216, 2.801, 2.089], [7.097, 5.564, 10.232], [10.996, 7.574, 9.412], [0.788, 1.934, 7.332], [2.09, 8.896, 4.577], [2.0, 5.929, 9.931], [3.446, 3.485, 9.905], [10.7, 10.273, 6.203], [5.958, 1.193, 2.537], [1.584, 7.653, 1.423], [10.92, 7.617, 6.601], [7.542, 6.164, 2.514]], "O": [[2.616, 8.768, 10.278], [2.321, 4.5, 7.63], [8.465, 7.042, 8.157], [2.85, 3.02, 1.625], [8.411, 4.313, 8.162], [1.221, 10.429, 8.666], [6.729, 2.978, 0.678], [5.8, 8.0, 10.248], [5.036, 10.194, 9.386], [2.755, 0.443, 5.688], [4.731, 10.283, 3.874], [2.721, 0.34, 2.74], [4.261, 9.693, 1.216], [4.588, 7.238, 5.08], [3.385, 0.836, 8.713], [10.48, 6.185, 2.271], [2.082, 6.339, 5.803], [7.922, 10.882, 4.182], [8.894, 2.142, 6.444], [10.289, 8.416, 3.788], [1.427, 1.306, 10.631], [10.607, 9.479, 1.331], [7.179, 8.974, 5.989], [0.367, 3.424, 9.674], [0.517, 1.094, 4.327], [8.77, 7.524, 0.204], [5.873, 1.055, 5.643], [8.724, 3.991, 3.389], [8.886, 1.24, 1.233], [4.188, 1.057, 0.313], [3.828, 2.472, 4.101], [9.063, 2.143, 9.638], [3.214, 5.388, 3.06], [1.569, 3.581, 4.895], [4.888, 6.174, 1.077], [6.849, 8.931, 1.407], [4.207, 2.849, 6.741], [9.077, 10.031, 8.717], [6.032, 4.218, 4.41], [6.617, 0.116, 10.946], [5.202, 4.982, 7.77]]}}, "run_times": ["melt and quench on the learned potential PET-MAD-S 1.6 (with VASP's single points, to correct its pressure), 6 runs (99 to 101 atoms): 7,555 to 8,384 s each on 4 vCPUs (AMD EPYC).", "r²SCAN+rVV10 relaxation in VASP, 6 runs (99 to 101 atoms): 664 to 12,706 s each on 16 vCPUs (AMD EPYC).", "r²SCAN response to a field in VASP, 4 runs (99 to 101 atoms): 1,410 to 3,470 s each on 16 vCPUs (AMD EPYC, Intel Xeon).", "r²SCAN+rVV10 force constants in VASP, 4 runs (99 to 101 atoms): 741 to 1,244 s each on 16 vCPUs (AMD EPYC, Intel Xeon).", "r²SCAN+rVV10 elastic constants in VASP, 6 runs (99 to 101 atoms): 1,172 to 1,891 s each on 16 vCPUs (AMD EPYC, Intel Xeon).", "HSE06 levels in VASP, 4 runs (99 to 101 atoms): 174 to 537 s each on 16 vCPUs (AMD EPYC, Intel Xeon).", "r²SCAN optical spectrum in VASP, 4 runs (99 to 101 atoms): 620 to 1,309 s each on 16 vCPUs (AMD EPYC, Intel Xeon)."]}